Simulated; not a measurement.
{"formula": "Mg2ScCl6", "space_group": "P-1", "property": "electric field gradients and quadrupole couplings", "method": {"name": "r²SCAN+rVV10", "program": "dft", "known_error": "In our tests on 74 crystals, none a known magnet or with a U, 83 quadrupole couplings lay typically 10% from the measured ones, but small ones can be far off, and in four salts with nearly degenerate d orbitals Fe's Mössbauer splittings were mostly 1.6 to 3 times too large."}, "notes": ["The gradients are for atoms at rest. Vzz is the tensor's principal value of largest size. A coupling is the size of eQVzz/h, for the isotope's tabulated quadrupole moment Q (Stone, IAEA, INDC(NDS)-0833, 2021). A site's number counts its element's sites in the structure's order.", "The gradients are those of the magnetic state, whose order, uneven filling of the orbitals or slight distortion can give a site a gradient or an asymmetry that the structure's symmetry forbids. Where it makes a site's atoms differ, the largest is given. An NQR line leaves out the hyperfine field of that order, which would split it.", "The remaining notes are on the crystal's structure and ground state.", "Without a U, the gap in r²SCAN+rVV10 of a compound with moments on an open d shell can be several times too narrow.", "r²SCAN+rVV10 can choose the wrong magnetic order, or give one to a crystal that really has none."], "caution": "Some of these results are doubtful; see the notes after them.", "values": {"sites": {"Mg1": {"Vzz_1e21_V_per_m2": 0.155, "asymmetry": 0.47, "isotope": "25Mg", "quadrupole_coupling_size_MHz": 0.744, "highest_NQR_line_MHz": 0.215}, "Mg2": {"Vzz_1e21_V_per_m2": 0.27, "asymmetry": 0.42, "isotope": "25Mg", "quadrupole_coupling_size_MHz": 1.3, "highest_NQR_line_MHz": 0.377}, "Sc": {"Vzz_1e21_V_per_m2": -2.67, "asymmetry": 0.83, "isotope": "45Sc", "quadrupole_coupling_size_MHz": 14.2, "highest_NQR_line_MHz": 2.82}, "Cl1": {"Vzz_1e21_V_per_m2": -1.67, "asymmetry": 0.52, "Vzz_axis": "at 65° to its shortest bond (to Mg)", "isotope": "35Cl", "quadrupole_coupling_size_MHz": 3.3, "highest_NQR_line_MHz": 1.72}, "Cl2": {"Vzz_1e21_V_per_m2": -2.19, "asymmetry": 0.59, "Vzz_axis": "at 68° to its shortest bond (to Mg)", "isotope": "35Cl", "quadrupole_coupling_size_MHz": 4.32, "highest_NQR_line_MHz": 2.28}, "Cl3": {"Vzz_1e21_V_per_m2": 1.58, "asymmetry": 0.75, "Vzz_axis": "at 46° to its shortest bond (to Mg)", "isotope": "35Cl", "quadrupole_coupling_size_MHz": 3.11, "highest_NQR_line_MHz": 1.7}, "Cl4": {"Vzz_1e21_V_per_m2": -3.49, "asymmetry": 0.15, "Vzz_axis": "at 71° to its shortest bond (to Mg)", "isotope": "35Cl", "quadrupole_coupling_size_MHz": 6.9, "highest_NQR_line_MHz": 3.46}, "Cl5": {"Vzz_1e21_V_per_m2": -1.99, "asymmetry": 0.47, "Vzz_axis": "at 80° to its shortest bond (to Mg)", "isotope": "35Cl", "quadrupole_coupling_size_MHz": 3.93, "highest_NQR_line_MHz": 2.04}, "Cl6": {"Vzz_1e21_V_per_m2": -1.99, "asymmetry": 0.52, "Vzz_axis": "at 83° to its shortest bond (to Mg)", "isotope": "35Cl", "quadrupole_coupling_size_MHz": 3.93, "highest_NQR_line_MHz": 2.05}}}, "structure": {"cell": {"a": 7.046, "b": 7.14, "c": 8.611, "alpha": 89.58, "beta": 77.06, "gamma": 74.82}, "sites": [["Mg", "2i", 0.1567, 0.0875, 0.3391], ["Mg", "2i", 0.1653, 0.5825, 0.3299], ["Sc", "2i", 0.4987, 0.7874, 0.0002], ["Cl", "2i", 0.0987, 0.1004, 0.636], ["Cl", "2i", 0.1018, 0.5955, 0.6319], ["Cl", "2i", 0.1913, 0.0817, 0.0432], ["Cl", "2i", 0.24, 0.5658, 0.0328], ["Cl", "2i", 0.4219, 0.7721, 0.3092], ["Cl", "2i", 0.4238, 0.2632, 0.3089]], "relaxed_in": "r²SCAN+rVV10", "starting_structure": "a calculated one from the Alexandria database"}, "ground_state": {"method": "r²SCAN+rVV10", "program": "dft", "energy_above_hull_meV_per_atom": 25, "magnetic_order": "ferromagnetic", "kind_of_order_is_decided_in_this_method": false}, "notes_on_the_results": {"notes": ["By Löwdin's projections, Cl2's p orbital along the axis of Vzz holds 1.93 electrons, and the two across it 1.90 each on average; Cl4's p orbital along the axis of Vzz holds 1.89 electrons, and the two across it 1.86 each on average; Cl6's p orbital along the axis of Vzz holds 1.89 electrons, and the two across it 1.88 each on average. These counts move charge from anions to cations, so they compare only between sites with like neighbours, and to about 0.03 electron. In our tests an imbalance of under 0.2 electron followed the gradient poorly.", "Where the asymmetry is near 1, Vzz's sign and axis say little.", "The remaining notes are on the crystal's structure and ground state.", "The crystal's relaxation began in space group C2/m with 9 atoms in the primitive cell, and didn't keep that symmetry.", "The magnetic order is undecided, since the lowest states are too close to rank with confidence."]}, "run_times": {"this_property": ["r²SCAN+rVV10 single point with electric field gradients (36 atoms, 60 k-points, spin-polarised): 4.7 min on 16 vCPUs (Intel Xeon).", "r²SCAN+rVV10 single point (36 atoms, 60 k-points, spin-polarised): 2.7 min on 16 vCPUs (Intel Xeon).", "Together these used 2.0 vCPU-hours."]}}